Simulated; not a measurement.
{"formula": "Mg3Rh2Ag3", "space_group": "P-62m", "property": "optical response and colour of a metal", "method": {"name": "r²SCAN", "program": "dft", "known_error": "In our tests on 21 metals, its reflectance near 633 nm missed the measured one by 4 percentage points in the median, but by 19 to 28 in copper, TiN and AuAl₂, and in an earlier test by 38 in VN."}, "notes": ["The spectrum is that of independent particles, without local fields or spin–orbit coupling. The free electrons' damping isn't calculated, but taken as 0.1 eV. The transitions between bands are smeared by 0.1 eV, and their lifetimes, which would smooth peaks and dips, are left out.", "A reflectance is a flat surface's at normal incidence, and the colour is that of its mirror reflection in daylight. They and ε are means over polarisations. The film is free-standing and has that mean ε, and the sunlight is AM1.5G. The sphere is far smaller than the wavelength, and a value for a range is a mean over photon energy. The dip is the lowest clear local minimum from 390 to 750 nm, and its place is only rough.", "r²SCAN puts the filled d bands of Ag too high, so any transitions from them begin too low, in a true metal by some tenths of an eV.", "The lowest plasmon is taken as the first energy at which ε₁ rises through zero with an ε₂ under 2, or under 5 if that zero is sharp. The strongest peak of energy loss can lie far higher."], "structure": {"cell": {"a": 7.056, "c": 3.131}, "sites": [["Mg", "3f", 0.411, 0, 0], ["Rh", "2d", "1/3", "2/3", 0.5], ["Ag", "3g", 0.7704, 0, 0.5]], "relaxed_in": "r²SCAN", "starting_structure": "a calculated one from the Alexandria database"}, "values": {"unscreened_plasma_energy_of_free_electrons_eV": 5.09, "least_unscreened_plasma_energy_over_polarisations_eV": 4.61, "polarisation_of_plasmon_and_onset": "across c", "lowest_plasmon_eV": 7.74, "interband_onset_eV": null, "reflectance_percent": {"450 nm": 56, "550 nm": 54, "633 nm": 63, "650 nm": 64}, "permittivity_at_633_nm": {"ε1": -7.6, "ε2": 14}, "dip_in_reflectance": {"wavelength_nm": 510, "reflectance_percent": 51}, "interband_ε2": {"0.5 eV": 84, "0.75 eV": 41, "1 eV": 21, "1.25 eV": 22, "1.5 eV": 20, "2 eV": 13, "3 eV": 11, "5 eV": 4.0}, "plasmonic_quality_−ε1/ε2_at_633_nm": 0.55, "colour_CIELAB": {"L*": 79, "a*": 6, "b*": 0, "C*": 6}, "sunlight_absorbed_by_an_opaque_piece_percent": 34, "daylight_through_a_10_nm_film_percent": 32, "width_of_hyperbolic_range_eV": 0.0, "absorption_of_a_small_sphere_in_water_um2_per_um3": {"400 to 700 nm": 20, "700 to 1350 nm": 4.9}, "mean_interband_ε2_from_800_to_2500_nm": 33}, "ground_state": {"method": "r²SCAN", "program": "dft", "energy_above_hull_meV_per_atom": 115, "magnetic_order": "none"}, "notes_on_the_results": {"notes": ["The free electrons' plasma energy is 5.09 eV (5.3 across c and 4.6 along c). The plasmon is given for light polarised across c, where the crystal conducts best. With the transitions between bands, the lowest plasmon lies at 7.74 eV, where that polarisation's ε₁ rises through zero and ε₂, with the free electrons' part, is 1.9. By axis, the lowest plasmons are: 7.74 eV across c and 7.69 eV (a zero at 0.95 eV is too damped) along c.", "For light polarised across c, the ε₂ of the transitions between bands is already over 1 at 0.3 eV, the lowest energy that is looked at, so no onset is given. A clear window, in which it stays under 1 just above the plasmon, is looked for only where the plasmon lies under 5 eV.", "At 633 nm, depending on the polarisation, it reflects 66% across c and 57% along c, a contrast of 9 points.", "The absorption of a small sphere of it in water has no strong, clear peak between 0.5 and 5 eV, but rises to 99 μm² per μm³ by 5 eV. The sphere's plasmon needs ε₁ near −3.5 and a small ε₂.", "From 0.96 eV to 1.39 eV, ε₁ is negative for one polarisation and positive for another. But to count as hyperbolic it has to be larger in size than ε₂ in both, and no such range is 0.05 eV wide. Within that stretch it comes nearest at 1.20 eV, where ε is −27 + 21i across c and 13 + 25i along c."]}, "run_times": {"this_property": ["r²SCAN single point with independent-particle optics (8 atoms, 504 k-points, 115 bands, k·p interpolation between the k-points): 2.2 min on 4 vCPUs (Intel Xeon)."]}}